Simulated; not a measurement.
{"formula": "Fr2AgAsBr6", "space_group": "Fm-3m", "property": "spin–orbit splittings at the band edges", "method": {"name": "r²SCAN with spin–orbit coupling", "program": "dft", "known_error": "In our tests on 11 semiconductors with no atom heavier than tellurium, r²SCAN's split-off energies were typically 5% under the measured ones (in Carrier and Wei, arXiv:cond-mat/0403409), while its gaps are usually too narrow, and its spin splittings have had only one test against measurement (Sakano et al., arXiv:1205.3005)."}, "notes": ["The bands, and so the gap, were made self-consistent with spin–orbit coupling, with no atom moved.", "The crystal has an inversion, which with time reversal keeps every level twofold, so no band's spins are split.", "The remaining notes are on the crystal's structure and ground state.", "Nearly all the compounds of Fr from which the hull is built are copies of like elements' compounds, so a missing competing phase is likelier than usual.", "r²SCAN+rVV10 puts Cu's and Ag's filled d levels too high, so such a compound's gap is typically 1 to 2 eV too narrow, and can close."], "structure": {"cell": {"a": 10.913}, "sites": [["Fr", "8c", 0.25, 0.25, 0.25], ["Ag", "4a", 0, 0, 0], ["As", "4b", 0.5, 0.5, 0.5], ["Br", "24e", 0.2562, 0, 0]], "relaxed_in": "r²SCAN+rVV10", "starting_structure": "a guess, made by putting other elements into another crystal's structure, with its cell estimated from like compounds, by learned potentials and a fit to DFT's volumes"}, "values": {"r²SCAN_gap_without_the_coupling_eV": 0.95, "r²SCAN_gap_with_the_coupling_eV": 0.94, "valence_top_at": "X", "conduction_bottom_at": "L", "valence_spin_splitting_meV": 0, "valence_spin_splitting_coefficient_α_eV_Å": 0, "conduction_spin_splitting_meV": 0, "conduction_spin_splitting_coefficient_α_eV_Å": 0}, "ground_state": {"method": "r²SCAN+rVV10", "program": "dft", "energy_above_hull_meV_per_atom": 0, "magnetic_order": "none"}, "notes_on_the_results": {"notes": ["Without the coupling, neither edge is a threefold level that lies clear of the other bands, so no split-off energy is given."]}, "run_times": {"this_property": ["r²SCAN single point, 2 runs (10 atoms): 5 s (3×3×3 k-mesh) and 7 s (5×5×5 k-mesh) on 4 vCPUs (Intel Xeon).", "r²SCAN single point with band energies, 3 runs (10 atoms, 3×3×3 k-mesh): from 8 s (bands at 11 k-points) to 19 s (bands at 17 k-points) on 4 vCPUs (Intel Xeon), summing to 36 s.", "r²SCAN+SOC single point with band energies (10 atoms, 3×3×3 k-mesh, with a search for the band edges over many further k-points): 1.8 min on 16 vCPUs (Intel Xeon).", "Together these used 32 vCPU-minutes."]}}